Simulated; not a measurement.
{"formula": "Dy2Cu12Ga5", "space_group": "R-3m", "property": "optical response and colour of a metal", "method": {"name": "r²SCAN", "program": "our DFT code", "known_error": "In our tests on 21 metals, its reflectance near 633 nm missed the measured one by 4 percentage points in the median, but by 19 to 28 in copper, TiN and AuAl₂, and in an earlier test by 38 in VN."}, "notes": ["The spectrum is that of independent particles, without local fields or spin–orbit coupling. The free electrons' damping isn't calculated, but taken as 0.1 eV. The transitions between bands are smeared by 0.1 eV, and their lifetimes, which would smooth peaks and dips, are left out.", "A reflectance is a flat surface's at normal incidence, and the colour is that of its mirror reflection in daylight. They and ε are means over polarisations. The film is free-standing and has that mean ε, and the sunlight is AM1.5G. The sphere is far smaller than the wavelength, and a value for a range is a mean over photon energy.", "r²SCAN puts the filled d bands of Cu too high, so any transitions from them begin too low, in a true metal by some tenths of an eV. The 4f electrons of Dy are held in the core, so every transition from or to them is missing.", "The lowest plasmon is taken as the first energy at which ε₁ rises through zero with an ε₂ under 2, or under 5 if that zero is sharp. The strongest peak of energy loss can lie far higher. Over 8 eV ε₁ often grazes zero, so the plasmon can be many eV wide, and another zero could have counted. Its energy hasn't been tested against measurement.", "The remaining notes are on the crystal's structure and ground state.", "Dy is calculated as trivalent, with its 4f electrons held in the core, so their moment and levels are left out. Its PAW file is pslibrary's, regenerated with an added f projector that was set by agreement with VASP."], "values": {"unscreened_plasma_energy_of_free_electrons_eV": 4.18, "least_unscreened_plasma_energy_over_polarisations_eV": 3.87, "polarisation_of_plasmon_and_onset": "across c", "lowest_plasmon_eV": 14.3, "interband_onset_eV": null, "reflectance_percent": {"450 nm": 51, "550 nm": 57, "633 nm": 67, "650 nm": 69}, "permittivity_at_633_nm": {"ε1": -11, "ε2": 13}, "interband_ε2": {"0.5 eV": 133, "0.75 eV": 87, "1 eV": 54, "1.25 eV": 32, "1.5 eV": 22, "2 eV": 12, "3 eV": 11, "5 eV": 6.9}, "plasmonic_quality_−ε1/ε2_at_633_nm": 0.87, "colour_CIELAB": {"L*": 81, "a*": 3, "b*": 7, "C*": 8}, "sunlight_absorbed_by_an_opaque_piece_percent": 30, "daylight_through_a_10_nm_film_percent": 32, "width_of_hyperbolic_range_eV": 0.0, "absorption_of_a_small_sphere_in_water_um2_per_um3": {"400 to 700 nm": 21, "700 to 1350 nm": 3.3}, "mean_interband_ε2_from_800_to_2500_nm": 60}, "structure": {"cell": {"a": 8.612, "c": 12.557}, "sites": [["Dy", "6c", 0, 0, 0.3458], ["Cu", "18f", 0.3023, 0, 0], ["Cu", "18h", 0.1639, 0.8361, 0.487], ["Ga", "6c", 0, 0, 0.0972], ["Ga", "9d", 0.5, 0, 0.5]], "relaxed_in": "r²SCAN", "starting_structure": "a calculated one from the Materials Project"}, "ground_state": {"method": "r²SCAN", "program": "our DFT code", "energy_above_hull_meV_per_atom": 53, "magnetic_order_without_4f_moments": "none"}, "notes_on_the_results": {"notes": ["The free electrons' plasma energy is 4.18 eV (4.3 across c and 3.9 along c). The plasmon is given for light polarised across c, where the crystal conducts best. With the transitions between bands, the lowest plasmon lies at 14.30 eV, where that polarisation's ε₁ rises through zero and ε₂, with the free electrons' part, is 0.82.", "For light polarised across c, the ε₂ of the transitions between bands is already over 1 at 0.3 eV, the lowest energy that is looked at, so no onset is given. A clear window, in which it stays under 1 just above the plasmon, is looked for only where the plasmon lies under 5 eV.", "At 633 nm, by axis, ε is −13 + 14i across c and −6.4 + 9.7i along c. Depending on the polarisation, it reflects 71% across c and 59% along c, a contrast of 12 points.", "The absorption of a small sphere of it in water has no strong, clear peak between 0.5 and 5 eV, but rises to 76 μm² per μm³ by 5 eV. The sphere's plasmon needs ε₁ near −3.5 and a small ε₂.", "From 2.82 eV to 3.17 eV, ε₁ is negative for one polarisation and positive for another. But to count as hyperbolic it has to be larger in size than ε₂ in both, and no such range is 0.05 eV wide. Within that stretch it comes nearest at 3.00 eV, where ε is −3.6 + 11i across c and 1.2 + 12i along c."]}, "run_times": {"this_property": ["Our DFT code, r²SCAN single point with independent-particle optics (19 atoms, 256 k-points, 252 bands, k·p interpolation between the k-points): 4.5 min on 4 vCPUs (AMD EPYC)."]}}